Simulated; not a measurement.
{"formula": "LiI", "space_group": "Fm-3m", "property": "relaxed structure and ground state", "method": {"name": "r²SCAN", "program": "VASP 6.6.1", "in_general": "The crystal is relaxed with density functional theory in VASP, a plane-wave PAW code, using r²SCAN, a meta-GGA functional, with spin. DFT starts from a learned potential's guess (PET-MAD or PET-OMat) where that lies near the starting structure, and from the starting structure too where the guess goes far. A few collinear magnetic orders are tried wherever a moment survives, and the relaxation keeps the starting symmetry unless such an order lowers it. All this is at 0 K, for perfectly ordered crystals, without zero-point energy, spin–orbit coupling, a Hubbard U or long-range dispersion forces. VASP gives the energies, forces and stresses, and our own optimiser moves the atoms and the cell, with the stress corrected for the finite cutoff.", "caveats": ["Spin–orbit coupling, which is left out, may narrow this gap. In our tests on 207 iodides, pooled over methods from PBE and r²SCAN to hybrids and G₀W₀, it took 0.2 eV off the gap in the median, and up to 0.5."]}, "values": {"volume_Å3_per_atom": 27.31, "density_g_per_cm3": 4.07, "formation_energy_eV_per_atom": -1.37, "cohesive_energy_eV_per_atom": 2.78, "band_gap_eV": 5.02, "least_direct_gap_eV": 5.13, "magnetic_order": "none"}, "structure": {"cell": {"a": 6.023}, "sites": [["Li", "4a", 0, 0, 0], ["I", "4b", 0.5, 0.5, 0.5]], "relaxed_in": "r²SCAN", "starting_structure": "a measured one from the Crystallography Open Database", "before_relaxation": {"space_group": "Fm-3m", "cell": {"a": 6}, "sites": [["Li", "4a", 0, 0, 0], ["I", "4b", 0.5, 0.5, 0.5]]}}, "measured": ["Measured at an unlisted temperature: a = 6.000 Å (Wyckoff, Crystal Structures, volume 1, 1963; COD 9008669). The relaxed volume is 1.1% larger."], "notes_on_the_results": {"notes": ["Relaxed LiI: space group Fm-3m, 2 atoms in the primitive cell, 27.31 Å³ per atom, 4.07 g/cm³", "Neighbours: Li has 6 I at 3.01 Å [LiI₆ octahedron]. I has 6 Li at 3.01 Å.", "Formation energy: −1.370 eV per atom, from bcc Li (space group Im-3m) and solid I₂ (space group Cmce).", "Magnetism: no moments survive from a start with parallel spins.", "Band gap (r²SCAN): 5.02 eV, indirect, from a point near k = (0.17, 0.17, 0) to X. The least direct gap is 5.13 eV, at Γ. Spin–orbit coupling, which is left out, may narrow this gap. In our tests on 207 iodides, pooled over methods from PBE and r²SCAN to hybrids and G₀W₀, it took 0.2 eV off the gap in the median, and up to 0.5. Here k is in the reciprocal axes of the conventional cell."]}, "run_times": {"this_calculation": ["VASP, r²SCAN single point, 2 runs (2 atoms): 20 s (5×5×5 k-mesh, spin-polarised, light settings) and 26 s (7×7×7 k-mesh) on 4 vCPUs (AMD EPYC).", "The learned potential PET-OMat, finite-difference Hessian to precondition DFT's relaxation (2 atoms): 8 s on 4 vCPUs (Intel Xeon).", "VASP, r²SCAN relaxation (2 atoms, 5×5×5 k-mesh, 3 steps): 61 s on 4 vCPUs (AMD EPYC).", "VASP, r²SCAN single point with band energies (2 atoms, 6×6×6 k-mesh, bands at 61 k-points): 55 s on 4 vCPUs (AMD EPYC).", "Together these used 11 vCPU-minutes."]}}